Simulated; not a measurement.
{"material": "amorphous In₅₃Al₂₁Zn₁₆Sn₁₀ oxide", "nominal_atomic_percent": {"Al": 8.5, "In": 21.46, "O": 59.51, "Sn": 4.05, "Zn": 6.48}, "how_its_cells_were_made": "The learned potential PET-MAD-S 1.6 cooled 6 melts of about 100 atoms (starting temperature 3000 to 3600 K) at 65 to 79 K/ps, with its pressure corrected to DFT's, to 45% of their starting temperature, and then to 300 K in a few ps. VASP, in r²SCAN+rVV10 without spin, then relaxed each glass's atoms and volume at 0 K. Springs kept the hot anions from pairing. So fast a quench leaves more disorder than a real glass has, and the composition may really crystallise or unmix.", "cell": "Number 3 of 6. One cell's values scatter about the glass's.", "atoms_in_the_cell": {"Al": 9, "In": 21, "O": 59, "Sn": 4, "Zn": 6}, "structure": {"method": "A learned potential's quench, last relaxed in r²SCAN+rVV10 by our DFT code.", "cubic_cell_side_angstrom": 10.643, "positions_angstrom": {"Al": [[1.79, 3.29, 7.9], [9.24, 0.04, 6.83], [6.19, 6.69, 7.54], [7.68, 2.95, 0.83], [3.36, 0.56, 7.79], [5.07, 9.77, 3.63], [4.66, 4.59, 0.71], [3.8, 7.32, 1.33], [0.46, 5.96, 8.23]], "In": [[9.26, 4.89, 2.85], [5.18, 1.54, 1.63], [9.44, 3.08, 6.31], [10.16, 1.65, 2.26], [2.35, 10.13, 1.94], [6.31, 4.23, 4.93], [2.22, 4.12, 2.42], [1.26, 7.41, 3.76], [2.65, 1.8, 10.37], [8.58, 8.2, 8.74], [1.2, 0.66, 5.11], [4.95, 9.37, 9.56], [7.65, 9.77, 1.26], [6.64, 9.48, 6.26], [0.53, 7.09, 0.47], [7.11, 1.13, 8.88], [7.45, 1.3, 4.06], [6.05, 6.97, 3.36], [5.05, 3.77, 8.03], [9.12, 6.37, 5.79], [10.51, 1.07, 9.55]], "O": [[4.04, 7.75, 10.31], [5.55, 8.39, 7.73], [7.52, 2.67, 5.64], [6.56, 5.01, 6.95], [9.19, 7.57, 0.0], [4.35, 6.26, 7.27], [0.17, 6.26, 2.34], [1.06, 0.87, 0.95], [5.98, 3.39, 0.91], [3.26, 5.61, 1.44], [8.23, 2.66, 2.56], [3.92, 0.2, 0.45], [9.21, 1.54, 7.79], [0.26, 3.6, 1.98], [6.9, 8.8, 10.25], [10.21, 1.75, 4.43], [8.4, 10.37, 5.28], [3.34, 2.43, 8.3], [5.63, 6.11, 1.27], [6.86, 3.14, 8.89], [1.62, 7.34, 9.09], [5.62, 0.39, 5.15], [5.1, 0.46, 8.37], [5.52, 2.63, 3.59], [10.33, 7.45, 7.54], [6.37, 10.61, 2.7], [4.57, 8.41, 2.5], [7.65, 7.5, 6.73], [8.32, 4.8, 0.87], [9.24, 2.31, 0.07], [1.86, 0.37, 8.87], [7.58, 7.82, 2.2], [7.01, 1.06, 0.33], [5.46, 8.48, 4.85], [1.96, 5.16, 4.24], [0.25, 5.46, 9.89], [2.57, 7.4, 5.41], [3.52, 3.04, 1.16], [0.91, 2.61, 6.56], [2.08, 8.06, 1.62], [1.86, 5.03, 7.44], [3.08, 9.35, 7.65], [9.92, 4.59, 4.86], [9.2, 10.45, 2.38], [1.14, 9.74, 3.67], [3.79, 0.33, 3.26], [4.83, 5.6, 4.34], [10.04, 7.73, 4.6], [7.89, 10.06, 7.86], [1.02, 2.89, 9.45], [2.33, 2.44, 3.91], [9.61, 4.92, 7.52], [3.04, 0.79, 6.06], [10.2, 9.67, 9.25], [7.64, 5.66, 4.08], [4.24, 3.58, 6.0], [4.28, 4.8, 9.63], [0.23, 10.12, 6.59], [7.15, 6.35, 9.12]], "Sn": [[4.1, 1.83, 4.75], [3.31, 5.52, 5.68], [7.43, 6.67, 0.5], [1.13, 9.06, 8.11]], "Zn": [[3.39, 6.43, 9.04], [4.0, 8.28, 6.36], [7.94, 4.65, 8.44], [0.96, 3.56, 4.82], [9.64, 9.39, 3.89], [10.36, 3.91, 0.05]]}}, "density": {"method": "The volume that VASP's r²SCAN+rVV10 gave after the learned potential's quench.", "known_error": "It was 4% from the measured density (root mean square) in 45 oxide glasses and dense films.", "g_per_cm3": 6.15}, "thermal_conductivity": {"method": "Calculated by the harmonic theory of Allen and Feldman, in r²SCAN+rVV10 without spin, by our plane-wave PAW DFT code. That relaxed the cell's atoms again at its volume, to 0.003 eV/Å, and found its force constants by perturbation theory, at 500 eV and Γ. They were interpolated to 4×4×4 wavevectors, with the long-ranged forces of the Born charges. A mode's diffusivity sums its couplings to the others by the heat flux, and we gave that sum's delta function a Gaussian's standard deviation of 1.1 meV, which is four spacings of the lower half of the modes. The modes have Bose–Einstein statistics, and the structure is frozen at every temperature. Anharmonicity, the long free paths of sound waves, any electrons' heat and a film's interfaces are left out.", "known_error": "It usually reads low, and it failed its check on films. For about 55 bulk oxide glasses at room temperature, it gave a median 0.8 of the measured value, and 0.65 to 1.1 for eight in ten. About a quarter of those were measured as diffusivities, which we multiplied by our own heat capacities. For 19 oxide and nitride films the median was 0.8 too, but that range was 0.5 to 1.6, and it predicted the changes between one laboratory's films no better than assuming none. In–Zn and In–Ga–Zn oxides read 0.45 to 0.75, and no oxide of Hf or Zr could be checked. Other temperatures are nearly unchecked, and the cold values can be much lower still, as Si₃N₄'s was at 100 K.", "at_300_k_w_per_m_k": 0.823, "along_x_y_and_z_at_300_k_w_per_m_k": [0.821, 0.876, 0.77], "by_temperature_w_per_m_k": {"100 K": 0.435, "150 K": 0.587, "200 K": 0.694, "250 K": 0.77, "300 K": 0.823, "400 K": 0.887, "500 K": 0.922, "600 K": 0.943}}, "dielectric_response": {"method": "Perturbation theory in r²SCAN+rVV10 by our DFT code, on a shifted 2×2×2 mesh, with the ions' part from the harmonic modes at Γ. One soft mode can dominate that part in a cell.", "known_error": "These weren't themselves checked against measurements. In 356 oxide cells both constants were a median 2% above those of a method in VASP, whose static constant erred by about 25% against measured oxides. That one was 1.6 to 1.8 times too high for five of nine films with much La or Zr, and only 0.4 to 0.6 of the four highest measured constants, those of Nb₂O₅, SrTa₂O₆, LaLuO₃ and a bismuth borate.", "electronic_dielectric_constant": 4.1, "static_dielectric_constant": 16.8, "mean_born_charges_e": {"Al": 2.89, "In": 3.28, "O": -2.1, "Sn": 4.01, "Zn": 2.14}}, "run_times": ["r²SCAN+rVV10 relaxation, perturbation theory with a field and Allen–Feldman sums in our DFT code (99 atoms): 683 s on 16 vCPUs (AMD EPYC)."]}